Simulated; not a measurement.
{"formula": "RbAg4Cu3F12", "space_group": "Im-3", "property": "band gap", "method": {"name": "HSE06, without phonons or spin–orbit coupling", "program": "dft", "known_error": "In our tests HSE06 and r²SCAN disagreed on which magnets are half-metals, as on Co₂MnSi and Co₂FeSi, and we have no test of one spin's gap against measurement."}, "notes": ["HSE06 exaggerates a metal's splitting of the spins, and can make a half-metal of one that really has no such gap, or no moments.", "The calculation keeps the crystal's symmetry, so it could miss a gap that needs orbitals or charges to order, or atoms to pair.", "The remaining notes are on the crystal's structure and ground state.", "Without a U, r²SCAN can turn an insulating oxide or halide with moments into a metal.", "r²SCAN can give a metal moments that are too large, or that the real one lacks, and can choose the wrong order."], "values": {"band_gap_eV": 0.0, "gap_of_one_spin_eV": 3.76, "sizes_of_the_largest_moments_within_atomic_spheres_μB": {"Cu": 0.8, "Ag": 0.17}}, "structure": {"cell": {"a": 8.357}, "sites": [["Rb", "2a", 0, 0, 0], ["Ag", "8c", 0.25, 0.25, 0.25], ["Cu", "6b", 0, 0.5, 0.5], ["F", "24g", 0, 0.1566, 0.3373]], "relaxed_in": "r²SCAN", "starting_structure": "a calculated one from the Alexandria database"}, "ground_state": {"method": "r²SCAN", "program": "dft", "energy_above_hull_meV_per_atom": 44, "band_gap_eV": 0.0, "magnetic_order": "ferromagnetic"}, "notes_on_the_results": {"notes": ["It is a half-metal in HSE06: the majority spin has a gap of 3.76 eV, with the Fermi level about 0.4 eV above the gap's lower edge.", "In r²SCAN it is a half-metal too.", "The remaining notes are on the crystal's structure and ground state.", "The ground state's Fermi level lies about 0.2 eV below a gap of about 1.1 eV, with 1 hole between them for every 20 atoms."]}, "run_times": {"this_property": ["HSE06 single point with band energies (20 atoms, 4×4×4 k-mesh, bands at 2 k-points, spin-polarised): 3.5 min on 16 vCPUs (Intel Xeon).", "HSE06 single point with band energies (20 atoms, 4×4×4 k-mesh, bands at 2 k-points, spin-polarised): 1.7 min on 32 vCPUs (Intel Xeon).", "PBEsol+U single point, 2 runs (20 atoms, 2×2×2 k-mesh, spin-polarised): 9 s each on 4 vCPUs (Intel Xeon).", "PBEsol+U search for the lowest filling of the orbitals (20 atoms, 2×2×2 k-mesh, spin-polarised, light settings): 15 s on 4 vCPUs (Intel Xeon).", "Together these used 1.9 vCPU-hours."]}}